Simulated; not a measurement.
{"formula": "Ti7Cr6", "space_group": "C2/m", "property": "electric field gradients and quadrupole couplings", "method": {"name": "r²SCAN", "program": "dft", "known_error": "In our tests on 74 crystals, none a known magnet or with a U, 83 quadrupole couplings lay typically 10% from the measured ones, but small ones can be far off, and in four salts with nearly degenerate d orbitals Fe's Mössbauer splittings were mostly 1.6 to 3 times too large."}, "notes": ["The gradients are for atoms at rest. Vzz is the tensor's principal value of largest size. A coupling is the size of eQVzz/h, for the isotope's tabulated quadrupole moment Q (Stone, IAEA, INDC(NDS)-0833, 2021). A site's number counts its element's sites in the structure's order.", "The gradients are those of the magnetic state, whose order, uneven filling of the orbitals or slight distortion can give a site a gradient or an asymmetry that the structure's symmetry forbids. Where it makes a site's atoms differ, the largest is given. An NQR line leaves out the hyperfine field of that order, which would split it.", "The remaining notes are on the crystal's structure and ground state.", "r²SCAN puts the magnetic metals Cr, Fe and Co too low in energy beside many of their compounds, so one that has been made can seem unstable, most of all where that element is among its competing phases.", "A non-collinear magnetic order, of which none was calculated, may be lower.", "r²SCAN can give a metal moments that are too large, or that the real one lacks, and can choose the wrong order."], "caution": "Some of these results are doubtful; see the notes after them.", "structure": {"cell": {"a": 8.281, "b": 5.192, "c": 9.76, "beta": 109.06}, "sites": [["Ti", "2a", 0, 0, 0], ["Ti", "4i", 0.1764, 0, 0.501], ["Ti", "4i", 0.3542, 0, 0.0546], ["Ti", "4i", 0.4513, 0, 0.3631], ["Cr", "4i", 0.0854, 0, 0.7703], ["Cr", "8j", 0.1644, 0.261, 0.2296]], "relaxed_in": "r²SCAN", "starting_structure": "a calculated one from the Open Quantum Materials Database"}, "values": {"sites": {"Ti1": {"Vzz_1e21_V_per_m2": 2.66, "asymmetry": 0.23, "Vzz_axis": "towards a neighbouring Ti", "isotope": "49Ti", "quadrupole_coupling_size_MHz": 15.9, "highest_NQR_line_MHz": 3.39}, "Ti2": {"Vzz_1e21_V_per_m2": -2.9, "asymmetry": 0.91, "Vzz_axis": "at 32° to its shortest bond (to Cr)", "isotope": "49Ti", "quadrupole_coupling_size_MHz": 17.3, "highest_NQR_line_MHz": 3.38}, "Ti3": {"Vzz_1e21_V_per_m2": -0.41, "asymmetry": 0.07, "Vzz_axis": "towards a neighbouring Ti", "isotope": "49Ti", "quadrupole_coupling_size_MHz": 2.45, "highest_NQR_line_MHz": 0.524}, "Ti4": {"Vzz_1e21_V_per_m2": 5.46, "asymmetry": 0.13, "Vzz_axis": "towards a neighbouring Ti", "isotope": "49Ti", "quadrupole_coupling_size_MHz": 32.6, "highest_NQR_line_MHz": 6.98}, "Cr1": {"Vzz_1e21_V_per_m2": 1.21, "asymmetry": 0.89, "isotope": "53Cr", "quadrupole_coupling_size_MHz": 4.37, "highest_NQR_line_MHz": 2.46}, "Cr2": {"Vzz_1e21_V_per_m2": -1.69, "asymmetry": 0.54, "isotope": "53Cr", "quadrupole_coupling_size_MHz": 6.12, "highest_NQR_line_MHz": 3.2}}}, "ground_state": {"method": "r²SCAN", "program": "dft", "energy_above_hull_meV_per_atom": 153, "magnetic_order": "antiferromagnetic"}, "notes_on_the_results": {"notes": ["At Cr1 and Cr2, a coarser mesh of k-points may change the gradient by up to a quarter, or by 0.04 × 10²¹ V/m² where it is small.", "Where the asymmetry is near 1, Vzz's sign and axis say little.", "The remaining notes are on the crystal's structure and ground state.", "The crystal's relaxation began in space group R-3m with 13 atoms in the primitive cell, and didn't keep that symmetry."]}, "run_times": {"this_property": ["r²SCAN single point with electric field gradients, 2 runs (26 atoms, spin-polarised): 84 s (150 k-points) and 91 s (288 k-points) on 16 vCPUs."]}}